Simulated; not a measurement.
{"formula": "PbTiO3", "space_group": "P4mm", "property": "a dopant's or impurity's charge states, levels and formation energy", "of": {"defect": "Br on O's site", "site": ["O", "1b", 0.5, 0.5, 0.8398]}, "series": ["Guests on O's site in PbTiO3 (P4mm)", "Br on O's site in different crystals"], "results": {"r²SCAN": {"method": {"name": "r²SCAN supercell at one k-point, searched from several starting structures in PBEsol, corrected for its size, and set against HSE06's band edges, with the energies of the states that are stable or nearly so from a larger supercell of 115 atoms", "program": "VASP 6.6.1 for the supercells and the alignment of the band edges, and our DFT code for the host's permittivities, gap in HSE06 and competing phases, with our own scripts for the search, the relaxations and the size correction", "known_error": "As it's run here, 16 levels of single donors were 0.12 eV from measured ones on average, or 39% of their mean depth. It gave no value for 4 more, which may be the harder ones. The tests of the method as it's run here weren't blind: the calculation, and our rules for which values count, were refined after results on those cases had been seen, though nothing was fitted to them. With earlier builds and no larger supercell, a blind test missed our pass mark on 20 donors, whose depths were 0.15 eV from measured ones on average (75% of the mean depth). Formation energies were checked only for 8 interstitial 3d metals in Si, and were 0.43 eV (16%) from measured ones on average, and mostly too low.", "formation_energies": "They are VASP's, all lowered by 0.05 eV, which is our DFT code's difference from it on single points at a charge of +1, each with its own elements. That is because VASP's PAW files here are lighter."}, "values": {"host_band_gap_in_HSE06_eV": 3.06, "stable_charges": [1, 0], "further_charges_may_be_stable": true, "transition_levels": [{"charges": "+1/0", "rests_on": "the carrier's orbital in the distorted cell without it, which avoids self-interaction", "above_valence_band_eV": 2.64, "below_conduction_band_eV": 0.41, "kind": "electron localised at the defect"}], "formation_energy_with_fermi_level_at_valence_band_top_eV": {"+1": 0.6, "0": 3.24}, "formation_energy_with_fermi_level_in_mid_gap_eV": 2.12, "growth_for_these_energies": {"favours_the_defect": "most", "chemical_potentials_from_elements_at_0_K_eV": {"Br": -1.69, "O": -2.69}, "in_equilibrium_with": ["elemental Pb", "solid Pb₃O₂Br₂ from the Materials Project", "solid PbTi₃O₇ from the Materials Project"]}, "unpaired_electrons": {"+1": 0, "0": 1}, "capture_of_a_carrier": {"charge_before": 0, "captures": "hole", "zero_phonon_line_eV": 2.64, "relaxation_energy_eV": 0.61, "mean_phonon_energy_meV": 85, "huang_rhys_factor": 7.2, "classical_barrier_to_nonradiative_capture_eV": 1.69, "emission_peak_if_radiative_eV": 2.03, "emission_width_at_300_K_eV": 0.56}}, "bader_charges": {"method": "Bader's partition of r²SCAN's density in our DFT code, on VASP's structures and spins, in units of e. They are usually much smaller than formal charges.", "by_the_cell's_charge": {"+1": {"guest": -0.6, "atom_that_it_replaces": -1.18, "nearest_neighbours": [{"element": "Pb", "count": 4, "mean_charge": 1.42, "in_the_perfect_crystal": 1.43}, {"element": "Ti", "count": 2, "mean_charge": 2.29, "in_the_perfect_crystal": 2.28}]}}}, "second_code": {"method": "Our DFT code repeated the stable states in r²SCAN as single points on VASP's structures and spins, with its own PAW files and its own energies of the elements. It then searched each for a lower electronic state, with the spin free and the atoms held. The structures, the band edges, any change in a larger supercell and any hydrogen-like estimate are taken from the first calculation, so those aren't checked. For a localised carrier only the closed shell at its structure was repeated, since its energy is taken from that.", "levels_above_valence_band": {"(+1/0)": {"VASP_eV": 2.64, "dft_eV": 2.65, "difference_as_percent_of_the_gap": 0.2}}, "formation_energy_from_the_elements_in_mid_gap": {"VASP_eV": 3.18, "dft_eV": 3.13, "difference_as_percent": -1.6}, "search_by_charge": {"+1": "It found no state more than 0.05 eV lower."}}}, "HSE06": {"method": {"name": "HSE06 supercell at one k-point, with the atoms relaxed from where r²SCAN left them after a search in PBEsol, and corrected for its size, with r²SCAN's changes of energy in a larger supercell of 115 atoms", "program": "Our DFT code, after the semilocal runs in VASP 6.6.1, with our own scripts for the search, the relaxations and the size correction", "known_error": "As it's run here, 19 levels of single donors were 0.10 eV from measured ones on average, or 32% of their mean depth. It gave no value for 1 more, which may be the harder ones. The tests of the method as it's run here weren't blind: the calculation, and our rules for which values count, were refined after results on those cases had been seen, though nothing was fitted to them. With an earlier build of VASP, no larger supercell and the atoms held, a blind test missed our pass mark on 20 donors, whose depths were 0.13 eV from measured ones on average (59% of the mean depth)."}, "values": {"host_band_gap_eV": 3.12, "stable_charges": [1, 0], "further_charges_may_be_stable": true, "transition_levels": [{"charges": "+1/0", "above_valence_band_eV": 2.4, "below_conduction_band_eV": 0.71}], "capture_of_a_carrier": {"charge_before": 0, "captures": "hole", "zero_phonon_line_eV": 2.4, "relaxation_energy_eV": 0.88, "mean_phonon_energy_meV": 83, "huang_rhys_factor": 10.6, "classical_barrier_to_nonradiative_capture_eV": 0.65, "emission_peak_if_radiative_eV": 1.52, "emission_width_at_300_K_eV": 0.67}}}, "DD-RSH-CAM": {"method": {"name": "DD-RSH-CAM supercell at one k-point, with the atoms relaxed from where r²SCAN left them after a search in PBEsol, and corrected for its size, with r²SCAN's changes of energy in a larger supercell of 115 atoms", "program": "Our DFT code, after the semilocal runs in VASP 6.6.1, with our own scripts for the search, the relaxations and the size correction", "known_error": "As it's run here, 20 levels of single donors were 0.15 eV from measured ones on average, or 50% of their mean depth, and mostly too deep. The tests of the method as it's run here weren't blind: the calculation, and our rules for which values count, were refined after results on those cases had been seen, though nothing was fitted to them. With an earlier build of VASP, no larger supercell and the atoms held, a blind test missed our pass mark on 17 donors, whose depths were 0.19 eV from measured ones on average (79% of the mean depth)."}, "values": {"host_band_gap_eV": 3.86, "stable_charges": [1, 0], "further_charges_may_be_stable": true, "transition_levels": [{"charges": "+1/0", "above_valence_band_eV": 2.4, "below_conduction_band_eV": 1.46}], "capture_of_a_carrier": {"charge_before": 0, "captures": "hole", "zero_phonon_line_eV": 2.4, "relaxation_energy_eV": 0.96, "mean_phonon_energy_meV": 84, "huang_rhys_factor": 11.5, "classical_barrier_to_nonradiative_capture_eV": 0.53, "emission_peak_if_radiative_eV": 1.43, "emission_width_at_300_K_eV": 0.7}}}}, "agreement": "The functionals r²SCAN, HSE06 and DD-RSH-CAM agree that this defect can turn positive (a donor level), and that it is stable at a charge of +1 and 0. A level counts here however deep it is, and needn't dope the crystal. Further charges may be stable in each. The one level that can be compared is (+1/0): r²SCAN, HSE06 and DD-RSH-CAM put it 86%, 77% and 62% of the way up their gaps, and differ by 24% of the gap. These results aren't independent: the hybrids start from r²SCAN's structures and spins, or from each other's, and try no other charge, and r²SCAN takes HSE06's band edges.", "formation_energy_from_the_elements_in_mid_gap": {"about": "The guest comes from its element at 0 K, and any atom that it replaces returns to its own, so no compound limits their chemical potentials. The Fermi level is in the middle of HSE06's gap, and each method has its own lowest charge there. The elements have r²SCAN's structures and magnetic orders in each method, but for weak moments and moves worth under 0.05 eV, and any change that r²SCAN found in a larger supercell is added in each. Unless it's noted otherwise, the r²SCAN and rev-vdW-DF2 values are VASP's, shifted by our DFT code's difference from it on single points in r²SCAN. The HSE06 value comes from the same code and supercells as its levels, with no dispersion forces. The rev-vdW-DF2 value comes from single points in VASP on r²SCAN's structures and spins, at each charge within 0.5 eV of the lowest in r²SCAN. HSE06's and rev-vdW-DF2's formation energies haven't been checked against measurements.", "r²SCAN": {"program": "VASP, shifted towards our DFT code", "charge": 1, "energy_eV": 3.13}, "HSE06": {"program": "our DFT code", "charge": 1, "energy_eV": 2.94, "by_charge_with_fermi_level_at_valence_band_top_eV": {"+1": 1.39, "0": 3.79}}, "rev-vdW-DF2": {"program": "VASP, shifted towards our DFT code", "charge": 1, "energy_eV": 3.21}, "agreement": {"on_the_sign": "they agree", "spread_eV": 0.27, "spread_as_percent_of_the_mean_size": 9}}, "explaining_quantities": {"about": "These are for the first supercell, and the charges that came out stable, except those whose energy is only an estimate. Each functional relaxes from the last one's structure, and stops once it's predicted to gain under 8 meV more (16 in r²SCAN, after its first step), so distances may be a few hundredths of an Å off its own minimum, or still the last one's. One k-point can split bonds that should be equal, by as much as 6% for a soft centre in a narrow gap, and so a splitting of that size doesn't show a real distortion. A guest's move off its site may be false too. Orbitals are Kohn–Sham ones at the supercell's one k-point, which misses the band edges, and count from that functional's own valence-band top with no correction for the cell's charge, so they aren't transition levels. The nearest atoms needn't all be bonded.", "host_band_edges_on_r²SCAN's_structure_with_the_mean_potentials_aligned": {"r²SCAN": {"valence_band_top_eV": 0.0, "conduction_band_bottom_eV": 2.14}, "HSE06": {"valence_band_top_eV": -0.37, "conduction_band_bottom_eV": 2.69}}, "host_static_permittivity_in_r²SCAN_principal_values": [16.8, 52.2, 52.2], "r²SCAN": {"moments_and_shares": "within VASP's atomic spheres", "nearest_atoms_of_the_replaced_atom_Å": {"Ti": [1.76]}, "by_charge": {"+1": {"no_atom_moved_in_this_functional": true, "nearest_atoms_Å": {"Ti": [2.5, 2.86], "Pb": [2.95, 2.95, 2.96, 2.96], "O": [3.06, 3.06, 3.07, 3.07, 3.09, 3.1]}, "guest_off_its_site_Å": 0.06, "largest_move_of_a_host_atom_Å": 0.8, "the_cell's_moment_μB": 0, "highest_filled_orbital": {"eV": -0.39, "percent_on_the_guest": 9}, "lowest_empty_orbital": {"eV": 2.07, "percent_on_the_guest": 0}}, "0": {"nearest_atoms_Å": {"Ti": [2.48, 2.83], "Pb": [2.95, 2.95, 2.96, 2.96], "O": [3.07, 3.07, 3.08, 3.08, 3.09, 3.09]}, "guest_off_its_site_Å": 0.01, "largest_move_of_a_host_atom_Å": 0.74, "percent_of_the_trapped_carrier_on_the_guest": 1}}}, "HSE06": {"moments_and_shares": "Hirshfeld's and Voronoi's, in our DFT code", "nearest_atoms_of_the_replaced_atom_Å": {"Ti": [1.72]}, "by_charge": {"+1": {"nearest_atoms_Å": {"Ti": [2.5, 2.86], "Pb": [2.95, 2.96, 2.96, 2.97], "O": [3.06, 3.06, 3.07, 3.07, 3.09, 3.09]}, "guest_off_its_site_Å": 0.01, "largest_move_of_a_host_atom_Å": 0.79, "the_cell's_moment_μB": 0, "highest_filled_orbital": {"eV": -0.34, "percent_on_the_guest": 12}, "lowest_empty_orbital": {"eV": 3.08, "percent_on_the_guest": 0}}, "0": {"nearest_atoms_Å": {"Ti": [2.46, 2.82], "Pb": [2.95, 2.95, 2.96, 2.96], "O": [3.05, 3.05, 3.06, 3.07]}, "guest_off_its_site_Å": 0.03, "largest_move_of_a_host_atom_Å": 0.71, "the_cell's_moment_μB": 1, "moment_on_the_guest_μB": 0.02, "highest_filled_orbital": {"eV": 1.56, "percent_on_the_guest": 3}, "lowest_empty_orbital": {"eV": 3.17, "percent_on_the_guest": 0}}}}, "DD-RSH-CAM": {"moments_and_shares": "Hirshfeld's and Voronoi's, in our DFT code", "nearest_atoms_of_the_replaced_atom_Å": {"Ti": [1.71]}, "by_charge": {"+1": {"nearest_atoms_Å": {"Ti": [2.48, 2.88], "Pb": [2.95, 2.96, 2.96, 2.98], "O": [3.04, 3.05, 3.05, 3.06]}, "guest_off_its_site_Å": 0.03, "largest_move_of_a_host_atom_Å": 0.8, "the_cell's_moment_μB": 0, "highest_filled_orbital": {"eV": -0.32, "percent_on_the_guest": 11}, "lowest_empty_orbital": {"eV": 3.78, "percent_on_the_guest": 0}}, "0": {"nearest_atoms_Å": {"Ti": [2.46, 2.82], "Pb": [2.95, 2.95, 2.95, 2.96], "O": [3.06, 3.07, 3.07, 3.08]}, "guest_off_its_site_Å": 0.04, "largest_move_of_a_host_atom_Å": 0.71, "the_cell's_moment_μB": 1, "moment_on_the_guest_μB": 0.02, "highest_filled_orbital": {"eV": 0.83, "percent_on_the_guest": 3}, "lowest_empty_orbital": {"eV": 3.92, "percent_on_the_guest": 0}}}}}, "structure": {"host": {"relaxed_in": "r²SCAN", "relaxed_by": "our DFT code", "cell": {"a": 3.842, "c": 4.483}, "sites": [["Pb", "1a", 0, 0, 0], ["Ti", "1b", 0.5, 0.5, 0.4515], ["O", "1b", 0.5, 0.5, 0.8398], ["O", "2c", 0.5, 0, 0.3487]], "starting_structure": "a measured one from the Crystallography Open Database"}, "defect_in_r²SCAN": {"supercell_vectors_Å": [[7.685, -3.842, 4.483], [3.842, 7.685, -4.483], [-3.842, 7.685, 4.483]], "the_16_nearest_atoms_from_the_guest_by_charge_Å": {"+1": [["Ti", -0.01, 0.01, -2.5], ["Ti", -0.02, -0.01, 2.86], ["Pb", 2.01, 2.01, 0.78], ["Pb", 1.98, -2.04, 0.77], ["Pb", -2.04, 2.0, 0.77], ["Pb", -2.04, -2.0, 0.78], ["O", 1.92, 0.01, -2.37], ["O", -0.01, -1.92, -2.38], ["O", -0.02, 1.94, -2.37], ["O", -1.94, 0.01, -2.38], ["O", -1.94, -0.01, 2.41], ["O", 1.92, 0.0, 2.43], ["O", -0.01, 1.92, 2.44], ["O", -0.01, -1.94, 2.44], ["O", -0.01, -3.72, 0.0], ["O", -0.03, 3.73, 0.02]], "0": [["Ti", 0.0, 0.02, -2.48], ["Ti", 0.0, -0.01, 2.83], ["Pb", -2.04, 2.0, 0.73], ["Pb", 2.02, 2.02, 0.73], ["Pb", -2.04, -2.01, 0.74], ["Pb", 2.01, -2.06, 0.71], ["O", -1.92, -0.02, 2.39], ["O", 1.93, 0.0, 2.39], ["O", 0.01, 1.92, 2.41], ["O", 1.95, 0.01, -2.39], ["O", -1.94, 0.01, -2.4], ["O", 0.02, -1.93, 2.41], ["O", 0.01, -2.01, -2.41], ["O", -0.01, 2.03, -2.41], ["O", -3.73, -0.03, -0.03], ["O", -0.03, 3.75, 0.02]]}}}, "notes": {"on all the methods": ["Charges from +1 to −1 were calculated, in a supercell of 60 atoms whose images lie 9.7 Å apart. There, at one mean-value k-point, away from Γ, VASP relaxed 23 defect structures with PBEsol, and then, with r²SCAN, the best at each charge that the defect held. A relaxation stops, often at its first step in the second functional, once it is predicted to gain under 4 meV more in the first or 8 meV in the second (16 after its first step), and that gain is counted. One that runs out of steps may have up to 50 meV left. The size correction (after Kumagai and Oba) uses a static permittivity of 17 to 52 by axis. Of the structures in PBEsol, 4 began from random distortions on the reported site, at a charge of +1. Where PBEsol left other forms near the best there, the lowest few were relaxed in r²SCAN too. That stage found no clearly lower state that is counted. Each of two sites of O had its own search through the charges. The numbers here are for the site O1, on which the defect costs least in r²SCAN, to within 0.05 eV, at a charge of 0.", "At a charge of −1 the extra electrons spread widely from each of the search's usual starting structures that settled in PBEsol, whose conduction band lies too low. So three distorted starting structures were relaxed again at a k-point where that band lies 0.40 eV higher. None gave a settled structure with those electrons localised in the gap. A DX centre isn't ruled out.", "The levels on the other site are only for information, and are from r²SCAN's energies in the first supercell, counted from HSE06's valence-band top. On O2 it costs 1.50 eV more in mid-gap, and has (+1/0) at 2.81 eV.", "Only the nearest neighbours are listed, so longer bonds may be left out.", "An element's sites are numbered in the order in which the structure lists them.", "Every value leaves out spin–orbit coupling, which in r²SCAN narrows the host's gap by 0.02 eV (1%).", "The host was relaxed with its symmetry kept. On a coarser k-mesh that both codes took, VASP's gap with the supercell's PAW files differs from our DFT code's in HSE06 by −0.065 eV (−2.1%), and in DD-RSH-CAM by −0.062 eV (−1.7%). The conduction-band bottom is set by our DFT code's gap, so depths below it from VASP's cells would change by as much against VASP's own.", "DD-RSH-CAM's share of exact exchange comes from the electronic permittivity in r²SCAN, and wasn't made self-consistent. Fitted to the screening in the random-phase approximation on r²SCAN's bands, its inverse range is 1.40 Å⁻¹.", "The search can still miss a lower structure. In 91 settled defects of a random sample, twelve further random starting structures at each charge that they held lowered the least energy at some Fermi level by over 0.1 eV in 11, in r²SCAN's first supercell. The median of those falls was 0.4 eV (17% of the gap), and the largest 1.9 eV. Counting unstable charges too, 27 of 424 states fell by over 0.1 eV. This record's values include no such further random structures.", "To scale any error here, 0.1 eV is 3.3% of this crystal's gap in HSE06. The tests and other runs of ours that the methods' notes cite mostly used earlier builds of the programs."], "on r²SCAN": ["Aligned by the mean electrostatic potential, HSE06's valence-band top lies 0.37 eV below r²SCAN's, and its conduction-band bottom 0.55 eV above r²SCAN's, whose gap is 2.14 eV with the supercell's settings. Unless it is said below, a deep level stays put while those edges move, so its depth changes by that edge's shift.", "With r²SCAN, VASP also relaxed the states that are stable or nearly so in a larger supercell, of 115 atoms whose images lie 12.2 Å apart, and corrected them likewise. That changed their energies by −0.03 eV at +1 and −0.07 eV at 0 with the electron trapped. The results include those changes, while the structures and the relaxation that follows a capture are the first cell's. Any other charge takes the change of the nearest one that was repeated without a trapped carrier. Counting from the valence-band top, the first cell alone gave (+1/0) at 2.68 eV.", "At the level (+1/0) the electron is localised on a single Ti (one with 1 Br and 5 O neighbours). Its energy is taken from the orbital that it fills, in the distorted cell with that orbital empty, since r²SCAN would spread it out, and moves with the conduction-band bottom from r²SCAN to HSE06. It isn't known whether the defect can turn negative, since no starting structure put a second electron into the first one's distortion.", "At a charge of +1, it has 2 Ti at 2.50 to 2.86 Å and 4 Pb at 2.95 Å, where O had 2 Ti at 1.74 to 2.74 Å and 4 Pb at 2.81 Å, and one Ti atom has moved 0.8 Å away from the defect's site. At a charge of 0 the defect has the localised electron. 76% of its orbital is on one Ti, with 8% on another Ti nearby. The first Ti's 5 bonds to O, of 1.93 Å, lengthen by between 0.01 and 0.10 Å, and its bond to Br, of 2.50 Å, shortens by 0.02 Å.", "At a charge of 0 the defect can capture a hole from the valence-band top, which frees 2.64 eV. The atoms then move, by 2.1 amu^½ Å in mass-weighted distance, and give 0.61 eV to phonons, so the emission peaks at 2.03 eV. Of that relaxation, 0.25 eV is the correction for the cell's size, mostly for the ions' polarisation beyond it. The motion and its forces are only those within the cell. By the forces that set off that motion, the phonons' mean energy is 85 meV, and so the Huang–Rhys factor is 7.2. That makes the band 0.54 eV wide at half its height in the cold, and 0.56 eV at 300 K. The two states' parabolas cross 1.7 eV up, which is the classical barrier to capture without light. Any error in HSE06's gap passes into these energies. Stiff modes rule the phonons' mean energy, so the Huang–Rhys factor is a lower bound. In our tests of an earlier version of this method in GaN, emission peaks were 0.15 to 0.9 eV too low, or 4 to 26% of its gap.", "Br₂ and O₂ are taken as no richer than at 1000 K and 1 bar, and all else is at 0 K.", "In such a compound of Pb and Ti, HSE06's gap may be too wide as well as too narrow, and the levels' depths err with it. The edges' error also passes into the formation energies of charged states, and of those with a shallow or localised carrier.", "The chemical potentials rest on energies at 0 K in r²SCAN, by our DFT code, of the elements, the host and any competing phases, each relaxed within its symmetry and searched for lower magnetic states in small cells. Those phases were picked from lists of known and predicted crystals by earlier calculations and learned potentials' estimates, so one may have been missed. Unmeasured cells that seem to be only the host with a little of the guest weren't counted."], "on HSE06": ["Our DFT code then relaxed the perfect cell and two of the defect's structures in HSE06, on the same lattice. The perfect cell's atoms moved by up to 0.04 Å, which gained 0.22 eV, and the defect's structures were given the same moves beforehand. The valence-band top and the gap of 3.12 eV are HSE06's by our DFT code for the crystal's own cell, whose atoms were relaxed likewise, but on a k-mesh and with its symmetry kept. That widened the gap by 0.06 eV.", "At each structure's end our DFT code searched for a lower electronic state, with the net spin free. The atoms were held in that search, so it can miss a state that is lower only once they have moved. For the states that count it found none more than 0.03 eV lower.", "With r²SCAN, VASP also relaxed the states that are stable or nearly so in a larger supercell, of 115 atoms whose images lie 12.2 Å apart, and corrected them likewise. That changed their energies by −0.03 eV at +1 and −0.07 eV at 0. HSE06 wasn't run in that cell, and its energies at those charges are given the same changes. Any other charge takes the change of the nearest one that was repeated without a trapped carrier. Where its own electron is spread and not trapped, that state takes the change of the one without it.", "As the Fermi level rises through the gap, the defect's charge goes from +1 to 0. (+1/0) lies 2.40 eV above the valence-band top and 0.71 eV below the conduction-band bottom. No negative state was found to be stable in the gap (but no starting structure put a second electron into the first one's distortion).", "Counting from the valence-band top, the study from r²SCAN's energies, in HSE06's gap of 3.06 eV on r²SCAN's structure, has (+1/0) at 2.64 eV. That study's energy at a charge of 0 isn't plain r²SCAN's, whose self-interaction tends to spread a carrier. The trapped electron's energy is taken from its orbital, as calculated in the same structure without that carrier.", "At a charge of +1, it has 2 Ti at 2.50 to 2.86 Å and 4 Pb at 2.96 Å, where O had 2 Ti at 1.70 to 2.78 Å and 4 Pb at 2.83 Å, and one Ti atom has moved 0.8 Å away from the defect's site. At a charge of 0, with one unpaired electron and 80% of the atoms' spin on one Ti, it has 2 Ti at 2.46 to 2.82 Å and 4 Pb at 2.95 Å, where O had 2 Ti at 1.70 to 2.78 Å and 4 Pb at 2.83 Å, and one Ti atom has moved 0.7 Å away from the defect's site.", "The defect's own relaxation in HSE06 gained 0.04 eV at +1 and 0.04 eV at 0. With self-interaction taken out, the study in r²SCAN traps an electron 0.41 eV from the conduction-band bottom, at a charge of 0. Methods can differ by half an eV or more on such a carrier, even on one structure.", "At a charge of 0 the defect can capture a hole from the valence-band top, which frees 2.40 eV. The atoms then move, by 2.1 amu^½ Å in mass-weighted distance, and give 0.88 eV to phonons, so the emission peaks at 1.52 eV. Of that relaxation, 0.31 eV is the correction for the cell's size, mostly for the ions' polarisation beyond it. The motion and its forces are only those within the cell. By the forces that set off that motion, the phonons' mean energy is 83 meV, and so the Huang–Rhys factor is 11. That makes the band 0.64 eV wide at half its height in the cold, and 0.67 eV at 300 K. The two states' parabolas cross 0.65 eV up, which is the classical barrier to capture without light. Any error in HSE06's gap passes into these energies. Stiff modes rule the phonons' mean energy, so the Huang–Rhys factor is a lower bound. This hybrid's light, as it's calculated here, wasn't checked against measurement.", "In such a compound of Pb and Ti, HSE06's gap may be too wide as well as too narrow, and the levels' depths err with it."], "on DD-RSH-CAM": ["Our DFT code then relaxed the perfect cell and two of the defect's structures in DD-RSH-CAM, on the same lattice. The perfect cell's atoms moved by up to 0.05 Å, which gained 0.43 eV, and the defect's structures were given the same moves beforehand. The valence-band top and the gap of 3.86 eV are DD-RSH-CAM's by our DFT code for the crystal's own cell, whose atoms were relaxed likewise, but on a k-mesh and with its symmetry kept. That widened the gap by 0.10 eV. DD-RSH-CAM's share of exact exchange falls from 100% at short range to 17% at long range, which is the inverse of the crystal's electronic permittivity, and is half way between at 0.3 Å. Where a band edge is made of d levels whose shell isn't full, DD-RSH-CAM's gap can be far too wide: by 1 to 3 eV in the monoxides from MnO to NiO (Liu et al., 2020, J. Phys.: Condens. Matter 32, 015502). In our tests it is 0.7 eV too wide in TiO₂, whose shell is empty, and in LiCoO₂, whose cobalt has no moment, it is 6.5 eV where HSE06 gives 4.2.", "At each structure's end our DFT code searched for a lower electronic state, with the net spin free. The atoms were held in that search, so it can miss a state that is lower only once they have moved. For the states that count it found none more than 0.03 eV lower.", "With r²SCAN, VASP also relaxed the states that are stable or nearly so in a larger supercell, of 115 atoms whose images lie 12.2 Å apart, and corrected them likewise. That changed their energies by −0.03 eV at +1 and −0.07 eV at 0. DD-RSH-CAM wasn't run in that cell, and its energies at those charges are given the same changes. Any other charge takes the change of the nearest one that was repeated without a trapped carrier. Where its own electron is spread and not trapped, that state takes the change of the one without it.", "As the Fermi level rises through the gap, the defect's charge goes from +1 to 0. (+1/0) lies 2.40 eV above the valence-band top and 1.46 eV below the conduction-band bottom. No negative state was found to be stable in the gap (but no starting structure put a second electron into the first one's distortion).", "Counting from the valence-band top, the study from r²SCAN's energies, in HSE06's gap of 3.1 eV, has (+1/0) at 2.64 eV. That puts (+1/0) 0.41 eV below HSE06's conduction-band bottom. That study's energy at a charge of 0 isn't plain r²SCAN's, whose self-interaction tends to spread a carrier. The trapped electron's energy is taken from its orbital, as calculated in the same structure without that carrier.", "At a charge of +1, it has 2 Ti at 2.48 to 2.88 Å and 4 Pb at 2.96 Å, where O had 2 Ti at 1.69 to 2.80 Å and 4 Pb at 2.84 Å, and one Ti atom has moved 0.8 Å away from the defect's site. At a charge of 0, with one unpaired electron and 83% of the atoms' spin on one Ti, it has 2 Ti at 2.46 to 2.82 Å and 4 Pb at 2.95 Å, where O had 2 Ti at 1.69 to 2.80 Å and 4 Pb at 2.84 Å, and one Ti atom has moved 0.7 Å away from the defect's site.", "The defect's own relaxation in DD-RSH-CAM gained 0.06 eV at +1 and 0.07 eV at 0. With self-interaction taken out, the study in r²SCAN traps an electron 0.41 eV from the conduction-band bottom, at a charge of 0. Methods can differ by half an eV or more on such a carrier, even on one structure.", "At a charge of 0 the defect can capture a hole from the valence-band top, which frees 2.40 eV. The atoms then move, by 2.2 amu^½ Å in mass-weighted distance, and give 0.96 eV to phonons, so the emission peaks at 1.43 eV. Of that relaxation, 0.30 eV is the correction for the cell's size, mostly for the ions' polarisation beyond it. The motion and its forces are only those within the cell. By the forces that set off that motion, the phonons' mean energy is 84 meV, and so the Huang–Rhys factor is 11. That makes the band 0.67 eV wide at half its height in the cold, and 0.70 eV at 300 K. The two states' parabolas cross 0.53 eV up, which is the classical barrier to capture without light. Any error in DD-RSH-CAM's gap passes into these energies. Stiff modes rule the phonons' mean energy, so the Huang–Rhys factor is a lower bound. This hybrid's light, as it's calculated here, wasn't checked against measurement."]}, "run_times": ["HSE06 single point, with a search for lower states, in our DFT code, 2 runs (60 atoms): 129 to 396 s each on 8 vCPUs (AMD EPYC, Intel Xeon).", "HSE06 relaxation, with a search for lower states, in our DFT code, 3 runs (60 atoms): 192 to 1,286 s each on 8 vCPUs (AMD EPYC, Intel Xeon).", "HSE06 band edges of the host in our DFT code (5 atoms): 8 s on 16 vCPUs (AMD EPYC).", "HSE06 relaxation of the host's own cell in our DFT code (5 atoms): 46 s on 8 vCPUs (Intel Xeon).", "HSE06 band edges of the host in our DFT code (5 atoms): 23 s on 8 vCPUs (Intel Xeon).", "DD-RSH-CAM single point, with a search for lower states, in our DFT code, 2 runs (60 atoms): 320 to 433 s each on 8 vCPUs (AMD EPYC, Intel Xeon).", "DD-RSH-CAM relaxation, with a search for lower states, in our DFT code, 3 runs (60 atoms): 430 to 1,805 s each on 8 vCPUs (AMD EPYC, Intel Xeon).", "DD-RSH-CAM band edges of the host in our DFT code (5 atoms): 13 s on 16 vCPUs (AMD EPYC).", "DD-RSH-CAM relaxation of the host's own cell in our DFT code (5 atoms): 74 s on 8 vCPUs (Intel Xeon).", "DD-RSH-CAM band edges of the host in our DFT code (5 atoms): 29 s on 8 vCPUs (AMD EPYC).", "HSE06 single point of a reference in our DFT code, 2 runs (2 to 4 atoms): 10 to 15 s each on 8 vCPUs (AMD EPYC).", "r²SCAN single point, with a search for lower states, in our DFT code, 3 runs (60 atoms): 57 to 109 s each on 8 vCPUs (Intel Xeon).", "r²SCAN single point of a reference in our DFT code, 2 runs (2 to 4 atoms): 4 to 9 s each on 8 vCPUs (AMD EPYC, Intel Xeon)."]}